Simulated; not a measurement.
{"step": "Ru(EtCp)(dmpd)* + O* → Ru(CH3C(CH2)CC(CH2)CH3)(EtCp)* + OH*", "abbreviations": {"dmpd": "2,4-dimethylpentadienyl, C7H11", "EtCp": "ethylcyclopentadienyl, C7H9"}, "face": "Ru(10-11)", "about": "Part of a network of reactions for the thermal atomic layer deposition of Ru on itself. The slab was cut from the crystal at rev-vdW-DF2's lattice (a = 2.711, c = 4.276 Å), and is 6.5 Å thick, with its lowest 50% of atoms held. In rev-vdW-DF2 its surface energy is 10% above that of the lowest face that was tried, (0001). In rev-vdW-DF2's tests of this slab with Cl, CO and an adatom, a finer k-mesh than the energies' moved an energy of adsorption by up to 0.02 eV (1.0%), a wider cell (where the site was the same) by 0.008 eV (0.4%), and more held layers by 0.09 eV (4.8%), where the percentages are of those energies' mean size.", "method": "Plane-wave PAW DFT in our DFT code. rev-vdW-DF2 made the structures and vibrations, from starts that learned potentials proposed, and r²SCAN+rVV10, optB88-vdW and RPBE are single points on those structures. optB88-vdW is close kin to rev-vdW-DF2, so their agreement shows little, and RPBE has no dispersion, so it binds large fragments too weakly. A star marks what is adsorbed. Each fragment is alone in its cell on a clean face, where a film that grows is crowded and rough. Energies are electronic, with no zero-point energy unless they say so. The slab is Ru96, with its lowest 48 atoms held, in a cell of 1.59 nm² by 27.5 Å, with a dipole correction. Its k-mesh is 2×2 shifted for structures and 2×2 shifted for energies, which are extrapolated from a Gaussian smearing of 0.2 eV. Each energy had a search for lower electronic states. rev-vdW-DF2's also tested for a magnet, and the other methods have spin only where it found one. Wavenumbers are with the slab held still, so by the reduced mass the stretch of a bond to one of its atoms is too low, by up to about half where that atom is much the lighter. Reactants and products are each at their lowest found, and apart, from runs that aren't among those timed here. For a metal complex that any cycle doses, a whole silane, H2, O2, O3 and N2O, that is only among the forms in which it lands from the gas. Atoms count as bonded within 1.22 times the sum of their covalent radii plus 0.1 Å, and hollows of different stacking aren't told apart.", "search": "The learned potential PET-MAD began 18 scans and 40 guesses with the bonds half made, and refined the lowest, which it also tried at 24 other places. Another learned potential climbed from 32 copies of the lowest tops. DFT tried 3 of the lowest paths, and a lower one may exist. Moves between sites and conformers are taken to be faster than the step. One calculator jumped between all these structures, which is the likely cause of any warning on its trajectory's energy.", "known_errors": ["Against 15 barriers of small molecules on Ru, Rh, Ir and NiAl, derived from measurements (three are those of functionals that match molecular beams, one of them RPBE), the mean absolute error was 0.41 eV (46% of the mean size) in rev-vdW-DF2, 0.50 (55%) in r²SCAN+rVV10, 0.35 (39%) in optB88-vdW and 0.16 (18%) in RPBE. On average rev-vdW-DF2 put the 7 from the gas 0.56 eV (77%) too low, the 5 splittings on the surface 0.29 eV (31%) too low and the 3 recombinations 0.28 eV (22%) too high. In rev-vdW-DF2, 29 differences between them of over 0.2 eV (0.87 on average) were 58% off, and 86% had the right sign. So rev-vdW-DF2 missed our pass mark (0.2 eV and 25%, with differences under 50% off and 85% right in sign). RPBE met it. Trends between faces are barely tested. No measured case had a halogen, a precursor or a large ligand, or was on Mo or a silicide.", "In all 26 whole reactions that were checked against tabulated enthalpies (of metal halides, carbonyls and RuO₄), all four methods put the way from the gaseous precursor to the film too far uphill, by a mean 1.6 to 1.9 eV a molecule (47% to 57% of the mean size). Their spread doesn't show this error, and how it's shared among the steps is unknown.", "A random 162 steps were searched again on PET-MAD alone, about three times as hard and from another seed. In rev-vdW-DF2 its top was over 0.1 eV lower (about 14% of a typical barrier) in 24, and that much higher in 11. Only 10 of the lower ones were converged saddles that lead to the products, and those were at most 0.5 eV lower.", "As a test of the program alone, VASP made r²SCAN+rVV10 single points on the same structures for 1099 steps of smaller fragments without spin. Its barriers differed from our DFT code's by a mean 0.004 eV (0.6% of their mean size), and by at most 0.03."], "outcome": "The top is a saddle that was converged on DFT's forces, with a negative curvature along its mode. DFT relaxations from its two sides gave the structures before and after it. Those could stop at 0.05 eV/Å, so either may be a shelf and no true minimum.", "top_above_the_reactants_eV": {"rev-vdW-DF2": 1.72, "r²SCAN+rVV10": 1.78, "optB88-vdW": 1.74, "RPBE": 1.68, "range": "0.10 eV, 6% of their mean size (0.06 eV without RPBE)"}, "reaction_energy_eV": {"rev-vdW-DF2": -2.5, "r²SCAN+rVV10": -2.69, "optB88-vdW": -2.32, "RPBE": -1.73, "range": "0.96 eV, 42% of their mean size (0.37 eV without RPBE)", "signs": "agree"}, "rates": {"about": "By transition-state theory, at kT/h over the highest in free energy of the top and the two sides, with no tunnelling, diffusion or count of equivalent paths. Where two fragments meet, a constant is per site, and is to be multiplied by both coverages. The adsorbate's atoms vibrate harmonically on a rigid slab, with imaginary modes and those under 50 cm⁻¹ raised to that, which understates the entropy of what is loosely bound.", "°C": [200, 300, 400], "forward": {"rev-vdW-DF2_zero_point_change_to_the_top_eV": -0.15, "rev-vdW-DF2_prefactor_over_the_top_at_300_°C_per_s": "1.5e+13", "log10_rate_constant_per_s": {"rev-vdW-DF2": [-3.7, -0.7, 1.4], "r²SCAN+rVV10": [-4.3, -1.2, 1.0], "optB88-vdW": [-3.8, -0.8, 1.3], "RPBE": [-3.2, -0.3, 1.8], "range": [1.1, 0.9, 0.8], "range_without_RPBE": [0.6, 0.5, 0.4]}}, "backward": {"rev-vdW-DF2_zero_point_change_to_the_top_eV": -0.04, "rev-vdW-DF2_prefactor_over_the_top_at_300_°C_per_s": "1.8e+13", "log10_rate_constant_per_s": {"rev-vdW-DF2": [-31.3, -23.5, -18.1], "r²SCAN+rVV10": [-34.0, -25.7, -19.9], "optB88-vdW": [-29.6, -22.1, -16.8], "RPBE": [-22.7, -16.4, -12.0], "range": [11.3, 9.3, 7.9], "range_without_RPBE": [4.4, 3.6, 3.1]}}}, "in_rev-vdW-DF2": {"apart": {"Ru(EtCp)(dmpd)*": "C to 1 Ru (×5)", "O*": "O to 3 Ru", "Ru(CH3C(CH2)CC(CH2)CH3)(EtCp)*": "Ru to 4 Ru; C to 2 Ru; C to 1 Ru (×3); C to 3 Ru; H to 1 Ru", "OH*": "O to 3 Ru"}, "along_the_path": {"before": {"eV_against_the_top_on_the_structures_mesh": -1.6, "parting_C10–H11_Å": 1.09, "forming_H11–O36_Å": 3.34, "bonded": "C to 1 Ru (×2); O to 3 Ru"}, "top": {"eV_against_the_top_on_the_structures_mesh": 0.0, "parting_C10–H11_Å": 1.55, "forming_H11–O36_Å": 1.17, "bonded": "C to 1 Ru (×4); O to 2 Ru"}, "after": {"eV_against_the_top_on_the_structures_mesh": -0.8, "parting_C10–H11_Å": 2.88, "forming_H11–O36_Å": 0.98, "bonded": "C to 1 Ru (×4); C to 3 Ru; O to 2 Ru"}}, "at_the_top": {"bonds_to_the_slab_Å": {"C2–Ru(s)": [2.48], "C5–Ru(s)": [2.31], "C10–Ru(s)": [2.18], "C13–Ru(s)": [2.4], "O36–Ru(s)": [2.02, 2.04]}, "own_bonds_Å": {"Ru1–C2": 2.16, "Ru1–C5": 2.23, "C2–C5": 1.46, "C5–C6": 1.52, "Ru1–C10": 2.33, "C5–C10": 1.5, "Ru1–C12": 2.18, "C10–C12": 1.48, "Ru1–C13": 2.18, "C12–C13": 1.45, "C12–C16": 1.51, "C20–C24": 1.53, "Ru1–C27": 2.17, "C24–C27": 1.5, "Ru1–C28": 2.16, "C27–C28": 1.45, "Ru1–C30": 2.21, "C28–C30": 1.43, "Ru1–C32": 2.24, "C30–C32": 1.43, "Ru1–C34": 2.2, "C27–C34": 1.44, "C32–C34": 1.43, "H11–O36": 1.17}, "bader_charge_e": -0.84, "bader_charges_e": {"Ru1": 0.71, "C2": -0.22, "C5": -0.18, "C6": 0.0, "C10": -0.36, "C12": -0.13, "C13": -0.24, "C16": 0.01, "C20": 0.04, "C24": 0.08, "C27": -0.08, "C28": -0.12, "C30": -0.09, "C32": -0.1, "C34": -0.1, "O36": -0.98}, "work_function_eV": {"clean": 5.2, "with_it": 3.87}, "d_band_centre_of_the_bonded_atoms_when_clean_eV": -1.37, "largest_move_of_a_slab_atom_Å": 0.13, "wavenumbers_cm-1": "1270i 32 36 42 55 83 86 93 101 125 147 159 186 202 215 224 256 269 275 300 304 318 353 361 374 383 391 403 428 434 437 444 471 491 557 575 583 630 709 767 791 796 803 810 816 840 856 864 877 884 886 905 930 945 966 974 976 987 1009 1030 1037 1043 1055 1130 1172 1181 1189 1215 1218 1229 1249 1298 1320 1326 1334 1344 1358 1361 1366 1368 1373 1386 1409 1421 1425 1430 1441 1449 1456 2579 2659 2737 2876 2910 2936 2949 2949 2960 2999 3012 3020 3026 3050 3055 3118 3128 3136 3146", "structure_Å": "Ru1 0.00 0.00 3.87; C2 1.68 0.29 2.55; H3 2.62 0.71 2.94; H4 1.83 -0.67 2.02; C5 0.67 1.28 2.17; C6 0.93 2.73 2.52; H7 0.41 3.02 3.45; H8 0.53 3.46 1.78; H9 2.01 2.94 2.62; C10 -0.77 0.96 1.89; H11 -1.55 2.30 1.75; C12 -1.36 -0.36 2.20; C13 -0.56 -1.55 2.45; H14 -1.08 -2.42 2.85; H15 0.41 -1.79 1.94; C16 -2.83 -0.45 2.52; H17 -3.42 -1.07 1.77; H18 -2.99 -0.99 3.46; H19 -3.30 0.54 2.57; C20 2.25 -2.77 4.85; H21 2.09 -2.54 3.79; H22 3.07 -2.13 5.22; H23 2.59 -3.81 4.93; C24 0.97 -2.57 5.66; H25 1.14 -2.86 6.71; H26 0.18 -3.24 5.28; C27 0.43 -1.17 5.65; C28 -0.97 -0.79 5.64; H29 -1.80 -1.49 5.60; C30 -1.06 0.64 5.70; H31 -1.98 1.22 5.70; C32 0.27 1.16 5.76; H33 0.55 2.21 5.81; C34 1.18 0.06 5.73; H35 2.26 0.14 5.72; O36 -2.14 3.27 1.47; Ru(s) 1.37 0.53 0.10; Ru(s) -1.26 0.88 -0.24; Ru(s) -0.43 -1.66 0.05; Ru(s) -1.56 4.67 0.10; Ru(s) -3.39 2.54 0.06"}}, "notes": ["Ru(EtCp)(dmpd)* is taken as it lands from the gas, with no full bond from its Ru to the slab. A form with one may be much lower, and may be the one in which it lands on another face.", "Whatever has over nine atoms other than H is in a wider cell than the rest. Each energy is taken against its own cell's clean slab."], "run_times": ["a search for a fragment's poses with the learned potential PET-MAD (131 atoms): 1,392 s on 16 vCPUs (AMD EPYC).", "a search for a step's saddles with the learned potential PET-MAD (132 atoms): 3,077 s on 16 vCPUs (Intel Xeon).", "rev-vdW-DF2 search for a saddle and its ends in our DFT code, with the learned potential PET-MAD choosing the steps, 2 runs (132 atoms): 2,836 to 2,897 s each on 16 vCPUs (AMD EPYC, Intel Xeon).", "rev-vdW-DF2 relaxation of a slab in our DFT code (96 atoms): 107 s on 16 vCPUs (Intel Xeon).", "rev-vdW-DF2 single point on a slab in our DFT code, with a search for lower electronic states, 3 runs (96 to 132 atoms): 41 to 631 s each on 16 vCPUs (AMD EPYC).", "r²SCAN+rVV10 single point on a slab in our DFT code, with a search for lower electronic states, 2 runs (96 to 132 atoms): 284 to 482 s each on 16 vCPUs (AMD EPYC, Intel Xeon).", "optB88-vdW single point on a slab in our DFT code, with a search for lower electronic states, 2 runs (96 to 132 atoms): 58 to 165 s each on 16 vCPUs (AMD EPYC, Intel Xeon).", "RPBE single point on a slab in our DFT code, with a search for lower electronic states, 2 runs (96 to 132 atoms): 48 to 73 s each on 16 vCPUs (AMD EPYC).", "searches for saddles and their ends with a learned potential, and not DFT (132 atoms): 27 s on one shared H100.", "rev-vdW-DF2 force constants of an adsorbate by finite differences in our DFT code, 6 runs (132 atoms): 1,366 to 3,127 s each on 16 vCPUs (AMD EPYC, Intel Xeon)."]}